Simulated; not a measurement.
{"formula": "C16H16BrNO", "space_group": "P2_1", "property": "refractive index and optical absorption", "method": {"name": "r²SCAN+rVV10 by independent particles, moved to HSE06's gap, without excitons, local fields, phonons or spin–orbit coupling", "program": "dft", "known_error": "In our tests on three crystals of molecules or rare-gas atoms the refractive index was 6 to 9% too high, partly because their relaxed cells are denser than the measured ones."}, "notes": ["Local fields, which are strong in a molecule or a molecular ion, would lower the index most along its bonds, and can halve the birefringence, though they hardly changed a carbonate's.", "The onsets rest on HSE06's gap, which is too narrow in such crystals, and leave out excitons, which lower a real edge and so take back much of that error, or reverse it. In our two tests, that gap lay 0.3 and 0.4 eV above the measured edge of absorption.", "Coordinates of k are in the reciprocal axes of the conventional cell.", "The remaining notes are on the crystal's structure and ground state.", "In a crystal of molecules, the gap in r²SCAN+rVV10 was typically 35 to 45% narrower than by G₀W₀ in our tests."], "values": {"refractive_index_at_long_wavelengths": 1.78, "electronic_permittivity": 3.17, "refractive_index_at_589_nm": 1.83, "refractive_index_at_589_nm_by_polarisation": {"at 26° from c": 1.7, "along b": 1.87, "at 22° from a": 1.91}, "birefringence_at_long_wavelengths": 0.177, "birefringence_at_589_nm": 0.211, "abbe_number": 22, "onset_of_direct_absorption_at_1_per_μm_eV": 4.38, "onset_above_band_gap_eV": 0.0, "onset_of_direct_absorption_at_10_per_μm_eV": 4.38, "direct_absorption_at_589_nm_per_μm": 0, "efficiency_of_an_ideal_solar_cell_0.5_μm_thick_by_direct_absorption_percent": 0.0}, "structure": {"cell": {"a": 6.682, "b": 9.632, "c": 10.451, "beta": 93.75}, "sites": [["C", "2a", 0.0222, 0, 0.3292], ["C", "2a", 0.0198, 0.9652, 0.03], ["C", "2a", 0.079, 0.1389, 0.3442], ["C", "2a", 0.1185, 0.9011, 0.409], ["C", "2a", 0.1494, 0.5204, 0.8962], ["C", "2a", 0.1526, 0.4572, 0.7615], ["C", "2a", 0.2262, 0.1774, 0.4377], ["C", "2a", 0.2656, 0.9394, 0.5027], ["C", "2a", 0.3193, 0.0782, 0.5178], ["C", "2a", 0.3209, 0.0456, 0.9233], ["C", "2a", 0.3347, 0.5313, 0.2123], ["C", "2a", 0.349, 0.4973, 0.7036], ["C", "2a", 0.3876, 0.9176, 0.8793], ["C", "2a", 0.398, 0.6592, 0.1686], ["C", "2a", 0.4306, 0.1654, 0.8989], ["C", "2a", 0.4399, 0.4109, 0.1882], ["H", "2a", 0.0061, 0.219, 0.2846], ["H", "2a", 0.0748, 0.793, 0.3994], ["H", "2a", 0.1082, 0.1637, 0.005], ["H", "2a", 0.1454, 0.6334, 0.8915], ["H", "2a", 0.1474, 0.3441, 0.7712], ["H", "2a", 0.2659, 0.2861, 0.4489], ["H", "2a", 0.2892, 0.4919, 0.9501], ["H", "2a", 0.3055, 0.8244, 0.8983], ["H", "2a", 0.3372, 0.8607, 0.5643], ["H", "2a", 0.3131, 0.7524, 0.1857], ["H", "2a", 0.3579, 0.6099, 0.6915], ["H", "2a", 0.3587, 0.4508, 0.6092], ["H", "2a", 0.381, 0.2644, 0.9347], ["H", "2a", 0.3883, 0.3114, 0.2216], ["H", "2a", 0.4331, 0.109, 0.5908], ["H", "2a", 0.4797, 0.4643, 0.7646], ["O", "2a", 0.0369, 0.8399, 0.0085], ["N", "2a", 0.15, 0.063, 0.9922], ["Br", "2a", 0.1029, 0.5217, 0.3077]], "relaxed_in": "r²SCAN+rVV10", "starting_structure": "a measured one from the Crystallography Open Database"}, "ground_state": {"method": "r²SCAN+rVV10", "program": "dft", "energy_above_hull_meV_per_atom": 180, "magnetic_order": "none"}, "notes_on_the_results": {"notes": ["Every transition is moved up by 0.75 eV, which makes the least direct gap 4.38 eV, as in HSE06. That is also its band gap.", "The transition across r²SCAN+rVV10's least direct gap, at the zone-boundary point k = (0, 0, 0.5), is allowed: its Kane energy 2|p|²/m is 2.16 eV, as a mean over polarisations. Another strong transition lies only 0.15 eV higher, and isn't counted.", "Some polarisation reaches 1 per μm at 4.38 eV, and at 4.79 eV all of them do, a spread of 0.41 eV. The first polarisation lies at 20° from a and the last at 37° from c, 76° apart.", "Up to 11 eV, the mean ε₂, smoothed by 0.1 eV, has peaks of 2.7 at 4.9 eV, 7.0 at 6.0 eV, 1.1 at 7.6 eV and 2.0 at 9.8 eV."]}, "run_times": {"this_property": ["HSE06 single point with band energies (70 atoms, 12 k-points, bands at 7 k-points): 54 s on 32 vCPUs (Intel Xeon).", "r²SCAN+rVV10 single point with independent-particle optics (70 atoms, 24 k-points, 12-point k-mesh for the optics, 263 bands, k·p interpolation between the k-points): 40 s on 16 vCPUs (AMD EPYC).", "r²SCAN+rVV10 single point with independent-particle optics (70 atoms, 24 k-points, 1 k-point for the optics, 104 empty bands): 25 s on 16 vCPUs (AMD EPYC).", "Together these used 46 vCPU-minutes."]}}